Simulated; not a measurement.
{"formula": "Lu2GeO5", "space_group": "P2_1/c", "property": "vacancy", "of": {"defect": "O vacancy", "site": ["O", "4e", 0.404, 0.6835, 0.4853], "charge": 0}, "method": {"name": "r²SCAN supercell, relaxed in a fixed cell", "program": "dft", "known_error": "In 25 pure metals the vacancy's energy was 0.3 eV from the measured one on average and up to 1.1 eV off, and O's in twelve oxides 0.8 eV and up to 1.9; no alloy or metallic compound was checked, and of magnetic compounds only two oxides, whose O vacancies were 0.3 and 0.9 eV too high."}, "notes": ["It is in a supercell of 128 atoms that repeats every 12.5 Å.", "In the compound the chemical potential of O is at most its element's, and wherever it is lower, the vacancy costs less by as much.", "Only the neutral defect was calculated, though in a crystal with a gap a charged one may cost less.", "An element's sites are numbered in the order in which the structure lists them.", "The remaining notes are on the crystal's structure and ground state.", "The gap in r²SCAN is typically 20 to 30% too narrow, by our tests."], "structure": {"cell": {"a": 9.167, "b": 6.793, "c": 6.652, "beta": 98.05}, "sites": [["Lu", "4e", 0.0324, 0.1193, 0.2262], ["Lu", "4e", 0.3478, 0.1433, 0.9744], ["Ge", "4e", 0.3002, 0.6039, -0.0203], ["O", "4e", 0.1073, 0.648, 0.969], ["O", "4e", 0.1049, 0.1196, 0.9115], ["O", "4e", 0.281, 0.0672, 0.2734], ["O", "4e", 0.3632, 0.0744, 0.6583], ["O", "4e", 0.404, 0.6835, 0.4853]], "relaxed_in": "r²SCAN", "starting_structure": "a calculated one from the Open Quantum Materials Database"}, "values": {"formation_energy_with_its_atom_put_in_its_element_eV": 3.94, "the_same_with_no_atom_moved_eV": 4.62, "element_as": "O₂ molecules", "change_of_net_moment_muB": 0.0}, "ground_state": {"method": "r²SCAN", "program": "dft", "energy_above_hull_meV_per_atom": 13, "magnetic_order": "none"}, "notes_on_the_results": {"notes": ["Of the sites that DFT relaxed, the cheapest is O5.", "Relaxing moves the nearest atom, Ge, by 0.17 Å inwards.", "The crystal's gap in r²SCAN is 4.26 eV, and the vacancy leaves 2.0 electrons in it, about 1.0 eV above the valence band. Further filled levels lie up to about 0.1 eV above the valence band.", "A learned potential (PET-OMat) gave DFT its first guesses, and found no other low minimum by pushing the atoms around this vacancy. Also relaxed: O4, 0.05 eV higher (its largest move is Ge's 0.36 Å and its highest filled level lies about 1.2 eV above the valence band); O1, 0.52 eV higher (its largest move is Ge's 0.36 Å and its highest filled level lies about 1.2 eV above the valence band); O3, 0.63 eV higher (its largest move is Ge's 0.42 Å, its shortest new contact is Ge–Lu at 3.41 Å and its highest filled level lies about 1.4 eV above the valence band). A further site was relaxed only with that potential, which puts O2 higher, though it can misrank them."]}, "run_times": {"this_property": ["The learned potential PET-OMat, relaxations of a supercell with a vacancy (127 atoms, 5 defect positions): 2.3 min on 16 vCPUs (AMD EPYC).", "r²SCAN relaxation in a fixed cell, 8 runs (4 k-points): from 76 s (128 atoms, 5 steps) to 2.1 min (127 atoms, 6 steps) on 16 vCPUs (Intel Xeon), summing to 14 min.", "r²SCAN single point, 21 runs: from 21 s (32 atoms, 48 k-points) to 3.1 min (127 atoms, 12 k-points) on 16 vCPUs (Intel Xeon), summing to 33 min.", "r²SCAN single point (32 atoms, 16 k-points): 20 s on 4 vCPUs (AMD EPYC).", "Together these used 13 vCPU-hours.", "Its runs, timed or not, include those on the perfect crystal, but not any shared ones behind its element's energy."]}}